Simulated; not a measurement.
{"formula": "CsRb2Ga9", "space_group": "I-4m2", "property": "band gap", "method": {"name": "HSE06, without phonons or spin–orbit coupling, but for the values that name the coupling", "program": "dft", "known_error": "In our tests on 27 semiconductors to which it gave under 1 eV, HSE06 missed the measured gap by 0.2 eV on average."}, "notes": ["HSE06's band edges were sought on its k-mesh, at points where the ground state's bands lie at or near their edges, and where its own levels pointed to a narrower gap. So a place that symmetry doesn't fix is usually taken from those bands, and is only rough.", "Coordinates of k are in the reciprocal axes of the conventional cell."], "values": {"band_gap_eV": 0.48, "gap_type": "indirect", "valence_top_at": "near k = (0.39, 0.08, 1)", "conduction_bottom_at": "zone-boundary point k = (0.5, 0.5, 0)", "least_direct_gap_eV": 0.71, "least_direct_gap_at": "near k = (0.41, 0.41, 0)", "band_gap_with_spin_orbit_eV": 0.47}, "structure": {"cell": {"a": 6.306, "c": 15.162}, "sites": [["Cs", "2a", 0, 0, 0], ["Rb", "4f", 0, 0.5, 0.1281], ["Ga", "2b", 0, 0, 0.5], ["Ga", "8i", 0.2074, 0, 0.2246], ["Ga", "8i", 0.3061, 0, 0.3898]], "relaxed_in": "r²SCAN", "starting_structure": "a calculated one from the Open Quantum Materials Database"}, "ground_state": {"method": "r²SCAN", "program": "dft", "energy_above_hull_meV_per_atom": 4, "band_gap_eV": 0.36, "magnetic_order": "none"}, "notes_on_the_results": {"notes": ["The gap with spin–orbit coupling is HSE06's, less the 0.01 eV that the coupling takes from the gap in r²SCAN on this structure."]}, "run_times": {"this_property": ["HSE06 single point with band energies (12 atoms, 75 k-points, bands at 10 k-points): 26 s on 16 vCPUs (AMD EPYC).", "r²SCAN+SOC single point with band energies (12 atoms, 75 k-points, with a search for the band edges over many further k-points): 26 s on 16 vCPUs (AMD EPYC).", "Together these used 14 vCPU-minutes.", "Of these, the runs added for a study of the band edges with spin–orbit coupling (methods run: r²SCAN+SOC) used 6.9 vCPU-minutes.", "A calculation may also rest on runs that weren't added for it."]}}